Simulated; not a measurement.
{"formula": "LiSn2As2", "space_group": "R-3m", "property": "sound speeds, the Debye temperature, and rough estimates of the thermal conductivity", "method": {"name": "Christoffel's equation for sound, starting from the crystal as relaxed in r²SCAN+D4", "program": "dft", "run_in": "r²SCAN+D4", "by_quantity": ["Debye temperature, longitudinal speed of sound, transverse speed of sound: r²SCAN+D4, from the elastic constants"], "in_general": "The elastic constants, from strained cells in the ground state's own method, give the speeds and the Debye temperature. Cahill's model gives the conductivity of a glass, and Slack's formula a rough one for the crystal, with no scattering calculated and the anharmonicity guessed from Poisson's ratio. In our test on 51 measured crystals, with r²SCAN's elastic constants, Slack's was typically off by a factor of 2.6, either way. The ground state's own program gives the stresses. Our own scripts fit the elastic constants to them, and apply the published formulas.", "caveats": ["The real crystal has Sn in place of some of this Li. This is the ideal LiSn₂As₂."]}, "structure": {"cell": {"a": 3.987, "c": 25.408}, "sites": [["Li", "3a", 0, 0, 0], ["Sn", "6c", 0, 0, 0.2144], ["As", "6c", 0, 0, 0.3978]], "relaxed_in": "r²SCAN+D4", "starting_structure": "a calculated one, made by putting other elements into a structure from the Materials Project or the Crystallography Open Database and relaxing it with the learned potential PET-OMat"}, "values": {"longitudinal_sound_speed_of_a_polycrystal_in_km/s": 3.37, "shear_sound_speed_of_a_polycrystal_in_km/s": 1.74, "Debye_mean_of_the_sound_speeds_in_km/s": 1.84, "highest_sound_speed_in_any_direction_in_km/s": 4.21, "lowest_sound_speed_in_any_direction_in_km/s": 1.13, "acoustic_impedance_of_a_polycrystal_in_MRayl": 18.9, "Debye_temperature_from_the_elastic_constants_in_K": 192, "least_lattice_thermal_conductivity_at_300_K_by_Cahill's_model_in_W/(m_K)": 0.45, "lattice_thermal_conductivity_at_300_K_by_Slack's_formula_in_W/(m_K)": null}, "notes_on_the_results": {"notes": ["Sound, from the elastic constants by the DFT code's r²SCAN+D4: in a polycrystal 3.37 km/s lengthwise and 1.74 in shear, from a bulk modulus of 41.2 GPa, a shear modulus of 17.0 GPa and a density of 5.61 g/cm³. Its acoustic impedance is 18.9 MRayl.", "The three waves' speeds in km/s are 4.16, 2.44 and 1.13 along a; 2.94, 1.36 and 1.36 along c. Over all directions they range from 1.13 to 4.21.", "Debye temperature: 192 K, from a mean speed of 1.84 km/s, which is over the single crystal's directions and weights the slowest waves most.", "Cahill's model gives 0.45 W/(m K) at 300 K for the conductivity that its lattice would have as a glass, which is roughly the least that it could have.", "In r²SCAN+D4 it is a metal, whose electrons carry and scatter heat, so Slack's estimate is left out.", "A scan of these strained cells with the program dftd4 found no sharp step in D4."]}, "run_times": {"this_calculation": ["r²SCAN+D4 relaxation in a fixed cell for the elastic constants, 5 runs (5 atoms, 17×17×17 k-mesh): from 34 s (4 steps) to 5.0 min (8 steps) on 16 vCPUs, summing to 15 min.", "dftd4, D4 dispersion coefficients under strain (5 atoms): 1 s on 4 vCPUs (Intel Xeon).", "Together these used 4.1 vCPU-hours."]}}